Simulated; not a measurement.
{"formula": "K6V3Cl14", "space_group": "P3", "property": "orbital make-up of the electronic states", "method": {"name": "r²SCAN+U+rVV10 (U = 1 eV on V), with Löwdin's projections of the states", "program": "our DFT code", "known_error": "In our tests on eleven compounds of Cr to Ni, VASP's U, which acts on other orbitals than our DFT code's, gave the d states 1 to 9 points more of the valence edge, in one made the lowest empty state another band's, and moved the d states' centre up by up to 0.4 eV and the anion's p down by up to 0.6 in the five where those were compared, while another choice of orbitals often changes a share by 10 to 60% of itself."}, "notes": ["Our DFT code projects the states on free atoms' orbitals, made orthogonal by Löwdin's method, and our own script averages over energy, so counts and shares are approximate.", "A shell's centre is the mean energy of the middle 80% of its filled states, over all its element's atoms, and its marks are the means around their 10% and 90% points. Its count includes its share of the bonds, so a formally empty shell has one too.", "Energies are from the valence-band top, and states are counted down to −17 eV. A shell may have gaps between its marks, so its centre is a mean and needn't be a level. Weight in a distant band can pull a mark far out, and the centre too.", "The U lowers the filled states of the shell that it acts on and raises the empty ones, so these figures depend on its size.", "The shares of the highest filled and the lowest empty state are means over any states that are degenerate with them. Those within 0.3 eV can differ, since a flatter band nearby can outweigh that state.", "The rest of the states lies in shells that aren't named, such as most elements' outer s, or in no orbital, as between the atoms. Most metals' empty p shells aren't projected on, so their neighbours' counts and shares take in part of that weight.", "The remaining notes are on the crystal's structure and ground state.", "In our tests on five chlorides and bromides, the gap in r²SCAN with a U was up to 1.5 eV too narrow.", "r²SCAN+U+rVV10 can choose the wrong magnetic order, or give one to a crystal that really has none."], "caution": "The crystal's structure or ground state is in some doubt; see the notes after the results.", "structure": {"cell": {"a": 11.043, "c": 6.01}, "sites": [["K", "3d", 0.0159, 0.4589, 0], ["K", "3d", 0.3172, 0.2107, 0.4621], ["V", "1a", 0, 0, 0.0393], ["V", "1b", "1/3", "2/3", 0.5654], ["V", "1c", "2/3", "1/3", 0.7215], ["Cl", "1a", 0, 0, 0.6676], ["Cl", "1b", "1/3", "2/3", 0.1914], ["Cl", "3d", 0.0814, 0.217, 0.1713], ["Cl", "3d", 0.1991, 0.7512, 0.689], ["Cl", "3d", 0.4419, 0.2532, 0.9464], ["Cl", "3d", 0.5208, 0.1093, 0.4965]], "relaxed_in": "r²SCAN+U+rVV10 (U = 1 eV on V)", "starting_structure": "a calculated one from the Alexandria database"}, "values": {"filled_shells": {"K 3p": {"electrons_per_atom": 6.0, "centre_eV": -13.53, "lower_mark_eV": -13.6, "upper_mark_eV": -13.4}, "V 3d": {"electrons_per_atom": 3.5, "centre_eV": -3.0, "lower_mark_eV": -5.9, "upper_mark_eV": -0.1}, "Cl 3p": {"electrons_per_atom": 5.6, "centre_eV": -3.93, "lower_mark_eV": -5.5, "upper_mark_eV": -2.4}}, "shares_within_0.3_eV_of_the_valence_band_top_percent": {"V 3d": 87, "Cl 3p": 12, "the rest": 1}, "shares_within_0.3_eV_of_the_conduction_band_bottom_percent": {"V 3d": 74, "Cl 3p": 21, "the rest": 5}, "shares_of_the_highest_filled_state_percent": {"V 3d": 86, "Cl 3p": 12, "the rest": 1}, "shares_of_the_lowest_empty_state_percent": {"V 3d": 73, "Cl 3p": 20, "the rest": 6}, "other_spins_edge_below_the_valence_band_top_eV": 2.03, "other_spins_edge_above_the_conduction_band_bottom_eV": 0.9, "top_and_bottom_have_opposite_spins": false}, "ground_state": {"method": "r²SCAN+U+rVV10", "program": "our DFT code", "energy_above_hull_meV_per_atom": 73, "magnetic_order": "ferromagnetic", "kind_of_order_is_decided_in_this_method": false}, "notes_on_the_results": {"notes": ["The highest energy at which K 3p holds most of the states is −13.32 eV, and the next band begins 7.05 eV above that.", "The remaining notes are on the crystal's structure and ground state.", "The magnetic order is undecided, since the lowest states are too close to rank with confidence.", "The electrons with a U may settle in several states, and this is the lowest that a search found in this cell."]}, "run_times": {"this_property": ["Our DFT code, r²SCAN+U+rVV10 single point with density of states (23 atoms, 45 k-points, 324-point k-mesh for the density of states, spin-polarised): 5.6 min on 16 vCPUs (Intel Xeon)."]}}